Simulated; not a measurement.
{"material": "amorphous Ge₂₅Si₈Se₅₃Te₁₄", "nominal_atomic_percent": {"Ge": 25.0, "Se": 53.0, "Si": 8.0, "Te": 14.0}, "how_its_cells_were_made": "A learned potential (a NEP) cooled 6 melts of about 100 atoms (starting temperature 1200 K) at 0.7 K/ps, under 0.3 GPa, and another, PET-MAD, annealed them. VASP, in r²SCAN+rVV10 without spin, then relaxed each glass's atoms and volume at 0 K. The melts were cooled under a load, which was chosen to bring six trial glasses near their measured densities. So fast a quench leaves more disorder than a real glass has, and the composition may really crystallise or unmix.", "cell": "Number 5 of 6. One cell's values scatter about the glass's.", "atoms_in_the_cell": {"Ge": 25, "Se": 53, "Si": 8, "Te": 14}, "structure": {"method": "A learned potential's quench, last relaxed in r²SCAN+rVV10 by our DFT code.", "cubic_cell_side_angstrom": 14.696, "positions_angstrom": {"Ge": [[13.33, 11.68, 12.89], [7.67, 7.3, 4.28], [12.06, 12.92, 1.15], [1.87, 7.64, 6.81], [0.3, 1.46, 10.86], [6.96, 6.55, 1.42], [5.74, 0.37, 11.91], [8.54, 2.36, 12.92], [1.47, 1.63, 1.42], [0.91, 3.3, 4.54], [0.55, 8.59, 3.31], [7.72, 7.39, 13.87], [12.42, 2.86, 3.97], [6.45, 7.14, 10.6], [9.98, 2.11, 0.96], [1.66, 6.68, 0.53], [4.14, 12.96, 0.07], [5.47, 7.21, 7.24], [6.3, 14.53, 5.92], [10.08, 12.54, 3.96], [1.49, 10.52, 0.3], [9.26, 9.11, 4.52], [0.54, 0.57, 7.27], [5.52, 0.33, 2.3], [1.02, 3.59, 13.5]], "Se": [[14.3, 10.21, 11.3], [3.96, 0.32, 6.24], [3.81, 7.18, 5.55], [2.71, 2.96, 3.13], [8.24, 1.85, 2.55], [2.43, 9.07, 8.61], [13.79, 4.79, 4.11], [10.08, 7.4, 13.44], [0.75, 13.91, 10.11], [1.15, 10.79, 2.65], [12.77, 11.67, 8.28], [10.42, 14.53, 5.27], [6.16, 9.41, 7.71], [8.69, 5.72, 2.84], [7.63, 13.68, 11.37], [12.14, 13.46, 11.71], [7.19, 5.99, 6.19], [11.74, 10.9, 14.4], [9.91, 9.33, 2.22], [11.37, 8.45, 5.41], [9.33, 4.04, 14.43], [5.06, 5.87, 9.15], [0.65, 8.51, 14.04], [6.36, 13.36, 0.6], [0.81, 5.67, 7.72], [9.81, 0.56, 13.86], [3.77, 11.12, 5.49], [0.91, 13.0, 6.4], [10.49, 3.33, 5.26], [14.62, 5.03, 0.33], [7.2, 2.05, 5.85], [9.29, 1.31, 9.06], [7.37, 13.26, 7.65], [2.97, 2.58, 14.36], [13.22, 2.5, 9.59], [3.83, 10.58, 14.67], [0.23, 8.92, 5.63], [3.9, 12.28, 8.81], [9.61, 13.01, 1.74], [6.22, 2.1, 13.45], [12.21, 2.07, 1.72], [2.12, 6.92, 2.86], [12.87, 8.06, 8.71], [8.62, 7.27, 9.64], [10.48, 10.2, 10.79], [0.56, 12.52, 14.01], [8.69, 11.21, 5.38], [13.25, 8.01, 2.16], [6.48, 13.38, 3.91], [6.07, 8.27, 2.84], [6.74, 5.7, 12.47], [5.49, 1.26, 9.69], [14.21, 1.75, 13.09]], "Si": [[3.14, 12.94, 6.73], [10.14, 7.96, 11.23], [9.1, 1.6, 4.64], [12.55, 10.01, 9.86], [7.39, 0.06, 9.37], [11.86, 9.29, 3.35], [4.06, 10.36, 7.61], [13.25, 13.37, 9.74]], "Te": [[2.52, 2.68, 10.36], [3.92, 6.38, 13.99], [8.87, 3.34, 10.53], [12.26, 6.66, 10.77], [14.2, 1.03, 4.64], [12.57, 0.54, 8.12], [7.18, 9.81, 13.05], [5.07, 9.16, 11.48], [2.84, 13.98, 2.08], [1.24, 4.9, 11.26], [12.62, 11.73, 3.75], [5.16, 4.72, 1.08], [3.54, 13.81, 12.38], [2.21, 3.86, 6.7]]}}, "density": {"method": "The volume that VASP's r²SCAN+rVV10 gave after the learned potential's quench.", "known_error": "It was about 4% under the measured density in 32 chalcogenide glasses and films.", "g_per_cm3": 4.19}, "thermal_conductivity": {"method": "Calculated by the harmonic theory of Allen and Feldman, in r²SCAN+rVV10 without spin, by our plane-wave PAW DFT code. That relaxed the cell's atoms again at its volume, to 0.003 eV/Å, and found its force constants by perturbation theory, at 300 eV and Γ. They were interpolated to 4×4×4 wavevectors, with the long-ranged forces of the Born charges. A mode's diffusivity sums its couplings to the others by the heat flux, and we gave that sum's delta function a Gaussian's standard deviation of 0.41 meV, which is four spacings of the lower half of the modes. The modes have Bose–Einstein statistics, and the structure is frozen at every temperature. Anharmonicity, the long free paths of sound waves, any electrons' heat and a film's interfaces are left out.", "known_error": "It usually reads low, and it failed its check on changes. For about 35 chalcogenide glasses and films at room temperature, it gave a median of about 0.75 of the measured value, and 0.6 to 1.15 for eight in ten. Most bulk selenides read about 0.7, as did Ge₂Sb₂Te₅, the best-measured film, while one laboratory's films and two Te-rich glasses mostly read high. It followed the changes among bulk Ge–Ga–Se glasses, but among like tellurides it did worse than assuming none. Other temperatures are unchecked, and many such glasses soften or crystallise below 600 K.", "at_300_k_w_per_m_k": 0.133, "along_x_y_and_z_at_300_k_w_per_m_k": [0.14, 0.105, 0.154], "by_temperature_w_per_m_k": {"100 K": 0.12, "150 K": 0.127, "200 K": 0.13, "250 K": 0.132, "300 K": 0.133, "400 K": 0.134, "500 K": 0.134, "600 K": 0.135}}, "dielectric_response": {"method": "Perturbation theory in r²SCAN+rVV10 by our DFT code, on one shifted k-point, with the ions' part from the harmonic modes at Γ. One soft mode can dominate that part in a cell.", "known_error": "These weren't checked against measurements, and defect levels in a quenched cell's gap can inflate them. In 99 chalcogenide cells the electronic constant was a median 6% above that of a method in VASP, and the static one 9%.", "electronic_dielectric_constant": 6.5, "static_dielectric_constant": 8.83, "mean_born_charges_e": {"Ge": 2.22, "Se": -1.32, "Si": 2.39, "Te": -0.33}}, "run_times": ["r²SCAN+rVV10 relaxation, perturbation theory with a field and Allen–Feldman sums in our DFT code (100 atoms): 1,206 s on 16 vCPUs (AMD EPYC)."]}